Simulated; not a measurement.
{"formula": "VPt8", "space_group": "I4/mmm", "property": "core-level shift in X-ray photoemission", "of": {"line": "Pt 4f", "reference": "platinum, in space group 225"}, "method": {"name": "r²SCAN without spin–orbit coupling, with a core electron lifted to the Fermi level on one atom in a supercell of 27 atoms, and the valence electrons relaxed (ΔSCF). Our own script subtracts the reference crystal's result", "program": "VASP 6.6.1", "known_error": "Our only tests on magnets were ten lines of Fe, Co, Ni, NiO, Co₃Sn₂S₂, CuBi₂O₄ and VN (to which r²SCAN gives moments), of which divalent Cu's lay 1.5 eV below the measured one, and the others from 0.7 below to 0.4 above, while in ionic oxides without moments most lines were about 1 eV too high."}, "notes": ["The sites of Pt are numbered as the structure lists them, and a value without a site is the mean over its atoms.", "A positive shift is a higher binding energy than the reference's. The initial-state part is from the level's depth in the ground state, and the screening part is positive where the hole is screened less well than in the reference. Satellites, vibrations and surfaces are left out.", "The level's depth is from the crystal's own cell, and the screening part from two runs of the supercell with the same settings, with the hole and without. There the hole's atom is a species of its own, and the others may have softer PAW files.", "The reference was calculated at its measured structure."], "caution": "The crystal's structure or ground state is in some doubt; see the notes after the results.", "values": {"binding_energy_from_the_fermi_level_eV": 71.43, "binding_energy_shift_eV": 0.36, "initial_state_part_eV": 0.18, "screening_part_eV": 0.17, "binding_energy_from_the_fermi_level_by_site_eV": {"Pt1": 71.46, "Pt2": 71.39}, "binding_energy_shift_by_site_eV": {"Pt1": 0.39, "Pt2": 0.32}, "initial_state_part_by_site_eV": {"Pt1": 0.21, "Pt2": 0.16}, "screening_part_by_site_eV": {"Pt1": 0.19, "Pt2": 0.16}, "counted_from": "the Fermi level", "reference_counted_from": "the Fermi level"}, "structure": {"cell": {"a": 8.335, "c": 3.881}, "sites": [["V", "2a", 0, 0, 0], ["Pt", "8h", 0.3393, 0.3393, 0], ["Pt", "8i", 0.3283, 0, 0]], "relaxed_in": "r²SCAN", "starting_structure": "a calculated one from the Materials Project"}, "ground_state": {"method": "r²SCAN", "program": "our DFT code", "energy_above_hull_meV_per_atom": 0, "magnetic_order": "ferromagnetic", "kind_of_order_is_decided_in_this_method": false}, "notes_on_the_results": {"notes": ["The spins were started in the crystal's ferromagnetic order. The reference, platinum, is calculated with no moments allowed, so any shift includes what the moments themselves do. With the hole, the moments of other atoms changed markedly, which they may have no time to do in photoemission, so the energy may be too low.", "The remaining notes are on the crystal's structure and ground state.", "The magnetic order is undecided, since the lowest states are too close to rank with confidence. DFT often gives a metal weak moments that the real one lacks, so this one's may not be real."]}, "run_times": {"this_property": ["VASP, r²SCAN ground state with its core levels, 2 runs: 17 s (1 atom, 24×24×24 k-mesh) and 4.4 min (9 atoms, 648 k-points, spin-polarised) on 16 vCPUs (AMD EPYC).", "VASP, r²SCAN ΔSCF core-level binding energy from a ground state and a core-hole run, 3 runs (27 atoms): from 4.8 min (4×4×4 k-mesh) to 40 min (75 k-points, spin-polarised) on 16 vCPUs (AMD EPYC), summing to 69 min.", "Together these used 20 vCPU-hours.", "Its runs, timed or not, include those on its reference."]}}